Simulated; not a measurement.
{"formula": "Mo2FeB2", "space_group": "Immm", "property": "Bader charges", "method": {"name": "r²SCAN, with Bader's analysis of the density", "program": "our DFT code", "known_error": "In our tests on over 100 crystals, our DFT code's and VASP's mean charges of an element differed by 0.01 e in the median, and by about 0.3 e at most, in perchlorates, where our DFT code's match a calculation with all the electrons."}, "notes": ["A Bader charge is not an oxidation state: in a salt it's usually smaller, and in an alloy it also counts how the atoms share the space.", "Our own script averages the atoms' charges, and gives any maximum of the density on a bond between two like atoms of a non-metal or metalloid to those atoms.", "Electrons between the atoms, as in an electride, count as an atom's unless the density has a maximum there.", "The remaining notes are on the crystal's structure and ground state.", "r²SCAN puts the magnetic metals Cr, Fe and Co too low in energy beside many of their compounds, so one that has been made can seem unstable, most of all where that element is among its competing phases.", "A non-collinear magnetic order, of which none was calculated, may be lower.", "r²SCAN can give a metal moments that are too large, or that the real one lacks, and can choose the wrong order."], "caution": "The crystal's structure or ground state is in some doubt; see the notes after the results.", "values": {"mean_charges_e": {"Mo": 0.77, "Fe": 0.07, "B": -0.81}, "mean_basin_volumes_Å3": {"Mo": 12.6, "Fe": 9.9, "B": 8.3}}, "structure": {"cell": {"a": 3.122, "b": 4.645, "c": 7.141}, "sites": [["Mo", "4i", 0, 0, 0.2968], ["Fe", "2b", 0, 0.5, 0.5], ["B", "4g", 0, 0.3042, 0]], "relaxed_in": "r²SCAN", "starting_structure": "a calculated one from the Open Quantum Materials Database"}, "ground_state": {"method": "r²SCAN", "program": "our DFT code", "energy_above_hull_meV_per_atom": 41, "magnetic_order": "antiferromagnetic"}, "notes_on_the_results": {"notes": ["The remaining notes are on the crystal's structure and ground state.", "The crystal lies 41 meV per atom above another structure of this formula, one from the Materials Project in space group P4/mbm.", "In its magnetic order, a distortion strains the crystal by up to 0.2% and shifts atoms by up to 0.01 Å, which is averaged out in the structure that is given."]}, "run_times": {"this_property": ["Our DFT code, r²SCAN single point with Bader charges (10 atoms, 1,024 k-points, spin-polarised): 24 s on 16 vCPUs (AMD EPYC)."]}}